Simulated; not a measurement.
{"formula": "SrCa4S5", "space_group": "C2/m", "property": "lattice thermal conductivity", "of": {"temperature_K": 300}, "method": {"name": "the phonons' Boltzmann equation with three-phonon, four-phonon and isotope scattering, and wave-like tunnelling between branches, on forces from r²SCAN", "program": "The DFT code, phono3py 4.13 and FourPhonon 1.3, with our own scripts for the force constants", "known_error": "In our test of r²SCAN near 300 K on 44 crystals that are bonded in three dimensions, it lay typically 13% above single crystals' measured values and 50% above polycrystals', and one in ten was off by a factor of 2."}, "notes": ["Sr and Ca are ordered here on sites with like surroundings, over which a real sample may mix them at random. The conductivity is the ordered model's. Scattering by disorder is left out, so the disordered alloy's may be several times lower, above all where it mixes unlike masses.", "The conductivity is a mean over directions, for the perfect lattice as it is at 0 K, whether or not that survives to this temperature.", "The force constants were fitted to the forces in 142 randomly displaced supercells, with Born charges found by perturbation theory with r²SCAN.", "The strongest bonds set the cubic forces' share, which says little of a loosely held atom.", "The carriers' medians are weighted by the heat that each mode carries, and that of the free path needn't be the product of the other two. These medians follow whichever modes still carry the heat, so more scattering can raise them.", "Branches are counted from the lowest at each wavevector.", "The phonons' mesh has 1,050 wavevectors, and a listed mode's share of the heat is that of all its equivalent wavevectors together. The modes nearest Γ also stand for the longer waves that the mesh misses, so their shares, and those of the lowest frequencies, depend on the mesh.", "Tunnelling between branches is in the conductivity, and is left out of the shares of the heat and of the medians.", "An element's sites are numbered in the order in which the structure lists them.", "Wavevectors q are in the reciprocal axes of the conventional cell.", "The remaining notes are on the crystal's structure and ground state.", "The gap in r²SCAN is typically 20 to 30% too narrow, by our tests."], "values": {"conductivity_W_per_m_K": 9.1, "conductivity_by_axis_W_per_m_K": {"a": 8.5, "b": 12, "c": 8.3}, "principal_conductivities_W_per_m_K": [7.1, 8.8, 12], "isotopically_pure_conductivity_W_per_m_K": 9.4, "conductivity_in_100_nm_grains_W_per_m_K": 5.9, "conductivity_by_axis_within_one_100_nm_grain_W_per_m_K": {"a": 5.4, "b": 7.3, "c": 5.0}, "frequency_below_which_heat_is_carried_in_100_nm_grains_cm-1": {"50%": 113, "90%": 207}, "percent_of_heat_by_the_lowest_three_branches_in_100_nm_grains": 46, "lattice_thermal_diffusivity_mm2_per_s": 5.7, "isochoric_heat_capacity_MJ_per_m3_K": 1.6, "heat_carriers": {"median_free_path_nm": 33, "median_speed_km_per_s": 3.1, "median_lifetime_ps": 10, "percent_of_heat_capacity_that_carries_half_the_heat": 2.3}, "frequency_below_which_heat_is_carried_cm-1": {"50%": 81, "90%": 183}, "percent_of_heat_by_frequency_cm-1": {"0 to 25": 8, "25 to 50": 22, "50 to 75": 16, "75 to 100": 13, "100 to 125": 10, "125 to 150": 9, "150 to 175": 9, "175 to 200": 5, "200 to 225": 2, "225 to 250": 1, "over 250": 4}, "percent_of_heat_by_branch": {"1": 33, "2": 15, "3": 13, "4": 4, "5": 4, "6": 3, "7 to 30": 27}, "modes_that_carry_the_most_heat": [{"branch": 1, "at": "q = (0, 1/15, 0)", "equivalent_wavevectors": 2, "frequency_cm-1": 19, "speed_km_per_s": 3.4, "lifetime_ps": 450, "percent_of_heat": 3.8}, {"branch": 2, "at": "q = (1/5, 1/15, −1/7)", "equivalent_wavevectors": 4, "frequency_cm-1": 27, "speed_km_per_s": 3.3, "lifetime_ps": 260, "percent_of_heat": 3.4}, {"branch": 1, "at": "q = (1/5, 1/15, −1/7)", "equivalent_wavevectors": 4, "frequency_cm-1": 26, "speed_km_per_s": 3.3, "lifetime_ps": 220, "percent_of_heat": 2.9}, {"branch": 1, "at": "q = (1/5, 0, −1/7)", "equivalent_wavevectors": 2, "frequency_cm-1": 19, "speed_km_per_s": 3.5, "lifetime_ps": 320, "percent_of_heat": 2.6}, {"branch": 3, "at": "q = (0, 1/15, 1/7)", "equivalent_wavevectors": 4, "frequency_cm-1": 47, "speed_km_per_s": 6.0, "lifetime_ps": 22, "percent_of_heat": 0.9}, {"branch": 1, "at": "q = (1/5, 1/15, 0)", "equivalent_wavevectors": 4, "frequency_cm-1": 28, "speed_km_per_s": 3.6, "lifetime_ps": 56, "percent_of_heat": 0.9}, {"branch": 1, "at": "q = (1/5, 2/15, −1/7)", "equivalent_wavevectors": 4, "frequency_cm-1": 41, "speed_km_per_s": 3.2, "lifetime_ps": 90, "percent_of_heat": 0.8}, {"branch": 3, "at": "q = (0, 1/15, 0)", "equivalent_wavevectors": 2, "frequency_cm-1": 34, "speed_km_per_s": 6.1, "lifetime_ps": 30, "percent_of_heat": 0.8}], "heat_capacity_weighted_anharmonic_linewidth_percent_of_frequency": 0.78, "cubic_forces_at_classical_thermal_displacements_percent_of_harmonic": 17, "four_phonon_percent_of_heat_carrying_phonons_scattering": 11, "tunnelling_percent_of_conductivity": 3}, "structure": {"cell": {"a": 13.527, "b": 4.077, "c": 9.996, "beta": 119.49}, "sites": [["Sr", "2a", 0, 0, 0], ["Ca", "4i", 0.2001, 0, 0.7967], ["Ca", "4i", 0.4008, 0, 0.5986], ["S", "2c", 0, 0, 0.5], ["S", "4i", 0.203, 0, 0.3069], ["S", "4i", 0.3954, 0, 0.1051]], "relaxed_in": "r²SCAN", "starting_structure": "a calculated one from the Alexandria database"}, "ground_state": {"method": "r²SCAN", "program": "dft", "energy_above_hull_meV_per_atom": 11, "magnetic_order": "none"}, "notes_on_the_results": {"notes": ["The direction of the lowest principal value lies 26° from the normal to a and b.", "The conductivity would be 17% higher without four-phonon scattering, and 2% lower in the relaxation-time approximation.", "Our own correction for the longest sound waves, which phono3py's mesh samples poorly, gives 9% of the conductivity.", "The grains' walls are taken to scatter every phonon. The conductivity in grains includes 0.26 W/(m K) of tunnelling, which was calculated again with the walls' scattering added to the modes' widths. The values by axis within one grain include tunnelling.", "By the fitted force constants, the lowest optical mode at Γ is 103 cm⁻¹, moving the atoms mostly along b, with 51% of its kinetic energy on Sr, 26% on Ca (26% on Ca2) and 23% on S; and the lowest mode of the waves that double the cell, at q = (0, 0, 1/2), is 61 cm⁻¹, moving the atoms mostly along b, with 48% of its kinetic energy on Sr, 29% on S (23% on S3) and 23% on Ca (20% on Ca1). A mode can be low because its atoms are heavy, so these shares needn't show which atom is held most loosely.", "A separate calculation of its harmonic spectrum, by frozen waves, found no imaginary mode at its own wavevectors."]}, "run_times": {"this_property": ["Drawing of randomly displaced supercells: 1 s on 4 vCPUs (AMD EPYC).", "r²SCAN single point, 94 runs: from 7 s (40 atoms, 2×2×2 k-mesh) to 30 s (50 atoms, 24 k-points) on 16 vCPUs (AMD EPYC), summing to 17 min.", "r²SCAN single point, 52 runs: from 13 s (30 atoms, 2×2×2 k-mesh) to 29 s (40 atoms, 6 k-points) on 4 vCPUs (AMD EPYC), summing to 19 min.", "r²SCAN DFPT permittivity and Born charges with their ground state (10 atoms, 48 k-points, further k-points of its own for the field's response): 16 s on 16 vCPUs (AMD EPYC).", "phono3py and FourPhonon, phonon Boltzmann transport with three-phonon scattering and randomly sampled four-phonon processes, after a fit of force constants to given forces (10 atoms, 1,050 three-phonon q-points): 6.3 min on 16 vCPUs (AMD EPYC).", "Together these used 7.6 vCPU-hours."]}}